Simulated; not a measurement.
{"formula": "Ba3Ta2Se9", "space_group": "P2_1/c", "property": "band gap", "method": {"name": "HSE06, without phonons or spin–orbit coupling, but for the values that name the coupling", "program": "dft", "known_error": "In our tests on 150 semiconductors to which it gave 1 to 4 eV, HSE06 missed the measured gap by 0.3 eV on average, and was up to about 1 eV too narrow in ionic ones."}, "notes": ["The change that spin–orbit coupling makes to the gap is from HSE06 made self-consistent with it."], "values": {"band_gap_eV": 1.92, "gap_type": "direct", "valence_top_at": "Γ", "conduction_bottom_at": "Γ", "least_direct_gap_eV": 1.92, "band_gap_with_spin_orbit_eV": 1.89, "least_direct_gap_with_spin_orbit_eV": 1.89}, "measured": ["Measured: band gap 1.6 eV (monoclinic Ba3TM2Se9 type, powder, 298 K, UV-vis diffuse reflectance)."], "structure": {"cell": {"a": 7.366, "b": 12.394, "c": 17.605, "beta": 97.38}, "sites": [["Ba", "4e", 0.2381, 0.0871, 0.0848], ["Ba", "4e", 0.2475, 0.0638, 0.4175], ["Ba", "4e", 0.2505, 0.7477, 0.7472], ["Ta", "4e", 0.2163, 0.0624, 0.8508], ["Ta", "4e", 0.2757, 0.0682, 0.6527], ["Se", "4e", -0.0006, 0.0232, 0.2501], ["Se", "4e", 0.0073, 0.652, 0.5808], ["Se", "4e", 0.0084, 0.1932, 0.6175], ["Se", "4e", 0.195, 0.5841, 0.0703], ["Se", "4e", 0.2467, 0.2304, 0.7553], ["Se", "4e", 0.3185, 0.5787, 0.4385], ["Se", "4e", 0.4624, 0.21, 0.8798], ["Se", "4e", 0.4954, 0.5136, 0.2566], ["Se", "4e", 0.4897, 0.1611, 0.5816]], "relaxed_in": "r²SCAN+rVV10", "starting_structure": "a measured one from the Crystallography Open Database"}, "ground_state": {"method": "r²SCAN+rVV10", "program": "dft", "energy_above_hull_meV_per_atom": 0, "band_gap_eV": 1.51, "band_gap_with_spin_orbit_eV": 1.48, "magnetic_order": "none"}, "run_times": {"this_property": ["HSE06 single point with band energies, 2 runs (56 atoms, 4 k-points): 1.8 min (bands at 1 k-point) and 2.4 min (bands at 2 k-points) on 32 vCPUs (Intel Xeon).", "HSE06+SOC single point with band energies (56 atoms, 4 k-points, bands at 1 k-point): 8.9 min on 32 vCPUs (AMD EPYC).", "Together these used 7.0 vCPU-hours."]}}